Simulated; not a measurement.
{"subject": "AlAs with O on 6.25% of the As sites (1.4×10²¹ cm⁻³)", "series": ["Dopants on 6.25% of the As sites of AlAs (1.4×10²¹ cm⁻³)", "O on As in AlAs"], "host": {"name": "AlAs", "space_group": "F-43m", "conventional_vectors_ang": {"a": [5.679, 0.0, 0.0], "b": [0.0, 0.0, 5.679], "c": [0.0, -5.679, 0.0]}, "about": "Its lattice was relaxed beforehand in our DFT code, with r²SCAN.", "conduction_edge_at": "X", "valence_edge_at": "Γ"}, "cell": {"about": "One neutral dopant in a periodic cell with the undoped lattice, so the dopants form an ordered array, all of them substitutional, with no pairs, clusters or compensating defects. It doesn't show whether so much can be dissolved, or how much of it would be active in a real sample. In particular, one neutral dopant can't form a negative DX centre by taking another's electron.", "formula": "Al16As15O", "nearest_dopants_apart_ang": 9.8, "vectors_ang": [[-5.679, 5.679, 5.679], [5.679, -5.679, 5.679], [5.679, 5.679, -5.679]]}, "structure": {"method": "r²SCAN in VASP 6.6.1 (our patched build), on a k-mesh of 3×3×3, through Γ, with our own optimiser. PBEsol first relaxed 6 starts with no symmetry in a cell of 64 atoms: the dopant on its site, with its neighbours moved out or in, with a bond broken in either of two ways, and shaken. r²SCAN then relaxed the lowest few there, each with the symmetry that it nearly had, and the best once more with no symmetry and a bond stretched. The lowest, and up to three others that might be lower at this concentration, were then relaxed in this cell. A form with less symmetry is taken only if it's lower by about 0.03 eV. In r²SCAN, a dopant whose valence differs from the replaced atom's began with a moment, and unless one is given lost it, or was lower without it. A hybrid's own relaxation, which wasn't run, might trap a carrier that this leaves free.", "site": "As site, beside 4 Al", "point_group": "3m", "keeps_the_site's_symmetry": false, "dopant's_move_ang": 0.69, "bonds_ang": ["Al 1.919", "Al 1.919", "Al 1.919", "Al 3.231"], "moment_bohr_magnetons": 0.98, "the_replaced_atom's_bonds_ang": ["Al 2.459", "Al 2.459", "Al 2.459", "Al 2.459"], "atoms_near_the_dopant_ang": ["O 0.000 0.000 0.000", "Al -0.860 0.860 1.485", "Al -0.860 -1.485 -0.860", "Al 1.485 0.860 -0.860", "Al 1.865 -1.865 1.865", "As 0.389 2.421 -2.421", "As -2.421 2.421 0.389", "As -2.421 -0.389 -2.421", "As -2.355 -0.378 3.131", "As 3.131 2.355 0.378", "As 0.378 2.355 3.131", "As 0.378 -3.131 -2.355", "As 3.131 -0.378 -2.355", "As -2.355 -3.131 0.378", "Al -1.012 3.868 -1.012", "Al -1.012 1.012 -3.867", "Al -3.868 1.012 -1.012"]}, "lattice_strain": {"method": "r²SCAN in VASP 6.6.1 (our patched build): the doped cell's stress, less the undoped cell's and corrected for the plane waves' cutoff and the forces left on its atoms, over the host's stiffness. This is the strain that would free the cell, to first order, averaged over the dopant's orientations. It includes the free carriers' own effect. The bands below are at the undoped lattice, and the gap's further change is the undoped host's under this strain, in r²SCAN.", "known_error": "Against measured lattices, for 17 dopants in Si, Ge, diamond, GaAs, GaSb and two oxides, the median error in the strain over the dopants' density was 0.25 Å³, or 9%, with every sign right, which passed our check. In those oxides, Nb's in SrTiO₃ was 1% too large, and Sn's in In₂O₃ 37% too small. It has no layered host.", "mean_linear_strain_percent": -0.962, "linear_strain_over_the_dopants'_density_ang3": -7.05, "gap's_further_change_eV": -0.044}, "bands": {"method": "Each method is a self-consistent run in VASP 6.6.1 (our patched build) on the structure above, with a Gaussian smearing of 0.08 eV and no spin–orbit coupling. Our own script unfolds its orbitals by projecting them on the host's Bloch states. A doped cell's band edge is where most of the weight of the host's edge state has gone, so the dopant's own states may lie in the gap beyond it. Where the dopant splits degenerate states, an edge or valley is the mean of those that fold onto one k-point of the cell. Changes are from the same cell with no dopant, and an edge's own shift is against the mean potential at the cores of the host's atoms beyond the dopant's neighbours. A share on an atom is that of the weight within all the atoms' spheres. Carriers count as free where over half of their orbital (or 35%, if that gives a whole number of them) lies on the host's few states nearest the edge, or nearly all on its nearest dozen, and the edge itself holds some. Two filled orbitals that share one such state evenly count as one. The plane waves reach 430 eV, with the PAW files Al_GW, As_GW and O_GW. Levels are from the doped cell's valence edge, and their ranges are over the k-points that were run. The dopant's own are the states with over a quarter of their weight on it, within the energies that were looked at. For these levels, an edge that isn't well defined is taken as the undoped cell's, aligned by the potential at the cores, or, in a cell with no free carriers or partly filled band, as its lowest empty level, if that is higher.", "known_error": "Which of a dopant's carriers are bound, and its own levels, weren't checked against measurements, and one dopant in a cell can't be a mixture of charge states. Mo on 6.25% of In₂O₃'s In sites has no free electrons here in HSE06, though measured Mo-doped films have 2 to 5×10²⁰ cm⁻³. In our tests on F in ZnO and Al in Si, a cutoff of 620 eV with finer grids moved the meta-GGAs' change of gap, Fermi level and mass by at most 1%. For Al in 54 atoms of Si, a finer k-mesh moved HSE06's by 3%, 1% and under 1%. The array's shape matters. For 147 dopants in two shapes of cell, scaled to one concentration, r²SCAN's change of gap differed by a median of 0.012 eV (28% of it), and for one in ten by over 0.04 eV, or more than its own size.", "HSE06, a screened hybrid": {"k_mesh": "2×2×2, shifted off Γ", "spin": "It was started with a moment, and the array's moments are all parallel. An edge's level is the two spins' mean.", "outcome": "It gives no free carriers.", "moment_bohr_magnetons": {"cell": 1.0, "in_the_dopant's_sphere": 0.05, "in_its_neighbours'": 0.16}, "undoped_gap_eV": 2.085, "gap_change_eV": 0.164, "conduction_edge": {"shift_eV": 0.106, "weight_kept_percent": 86, "on_the_dopant_percent": 0.6, "split_in_the_minority_spin_between": [{"shift_eV": -0.681, "weight_percent": 10}, {"shift_eV": 0.041, "weight_percent": 64}, {"shift_eV": 0.405, "weight_percent": 21}], "minority_spin_over_majority_eV": 0.052}, "valence_edge": {"shift_eV": -0.058, "weight_kept_percent": 79, "on_the_dopant_percent": 1.0, "minority_spin_over_majority_eV": 0.027}, "gap_between_the_cell's_filled_and_empty_bands_at_the_k_points_run_eV": 0.295, "impurity_bands_in_the_gap": [{"spin": "majority", "range_at_its_few_k_points_eV": [0.65, 1.17], "on_the_dopant_percent": 12, "on_its_neighbours_percent": 36, "can_hold_electrons": 1}, {"spin": "minority", "range_at_its_few_k_points_eV": [1.46, 2.26], "on_the_dopant_percent": 11, "on_its_neighbours_percent": 33, "can_hold_electrons": 1}], "energies_looked_at_eV": [-0.9, 4.5], "notes": ["The cell's own gap is narrower than that between these edges, since other states lie between them.", "Its k-mesh is too coarse to give a wide band's mean level or filling, and may part one such band into several entries."]}, "r²SCAN, a meta-GGA": {"k_mesh": "6×6×6, shifted off Γ", "spin": "It was started with a moment, and the array's moments are all parallel. An edge's level is the two spins' mean.", "outcome": "It gives no free carriers.", "moment_bohr_magnetons": {"cell": 1.0, "in_the_dopant's_sphere": 0.06, "in_its_neighbours'": 0.17}, "undoped_gap_eV": 1.807, "gap_change_eV": 0.152, "conduction_edge": {"shift_eV": 0.096, "weight_kept_percent": 85, "on_the_dopant_percent": 0.7, "split_in_the_minority_spin_between": [{"shift_eV": -0.661, "weight_percent": 10}, {"shift_eV": 0.029, "weight_percent": 64}, {"shift_eV": 0.417, "weight_percent": 21}], "minority_spin_over_majority_eV": 0.055}, "valence_edge": {"shift_eV": -0.055, "weight_kept_percent": 79, "on_the_dopant_percent": 1.1, "minority_spin_over_majority_eV": 0.025}, "gap_between_the_cell's_filled_and_empty_bands_at_the_k_points_run_eV": 0.134, "impurity_bands_in_the_gap": [{"spin": "majority", "mean_eV": 0.99, "range_eV": [0.58, 1.07], "filled_percent": 100, "on_the_dopant_percent": 13, "on_its_neighbours_percent": 35, "can_hold_electrons": 1}, {"spin": "minority", "mean_eV": 1.83, "range_eV": [1.2, 1.98], "filled_percent": 0, "on_the_dopant_percent": 12, "on_its_neighbours_percent": 32, "can_hold_electrons": 1}], "energies_looked_at_eV": [-0.8, 4.0], "notes": ["The cell's own gap is narrower than that between these edges, since other states lie between them."]}, "TASK, a meta-GGA made for band gaps": {"k_mesh": "6×6×6, shifted off Γ", "spin": "It was started with a moment, and the array's moments are all parallel. An edge's level is the two spins' mean.", "outcome": "It gives no free carriers.", "moment_bohr_magnetons": {"cell": 1.0, "in_the_dopant's_sphere": 0.05, "in_its_neighbours'": 0.22}, "undoped_gap_eV": 2.451, "conduction_edge": {"note": "It isn't well defined, since the dopant spreads its weight over levels that lie well apart.", "split_in_the_minority_spin_between": [{"shift_eV": -0.446, "weight_percent": 15}, {"shift_eV": 0.052, "weight_percent": 64}, {"shift_eV": 0.614, "weight_percent": 16}]}, "valence_edge": {"shift_eV": -0.046, "weight_kept_percent": 79, "on_the_dopant_percent": 0.9, "minority_spin_over_majority_eV": 0.028}, "gap_between_the_cell's_filled_and_empty_bands_at_the_k_points_run_eV": 0.812, "impurity_bands_in_the_gap": [{"spin": "majority", "mean_eV": 1.18, "range_eV": [0.88, 1.24], "filled_percent": 100, "on_the_dopant_percent": 13, "on_its_neighbours_percent": 36, "can_hold_electrons": 1}], "energies_looked_at_eV": [-0.9, 4.8]}, "LAK, a meta-GGA made for gaps and bonding": {"k_mesh": "6×6×6, shifted off Γ", "spin": "It was started with a moment, and the array's moments are all parallel. An edge's level is the two spins' mean.", "outcome": "It gives no free carriers.", "moment_bohr_magnetons": {"cell": 1.0, "in_the_dopant's_sphere": 0.07, "in_its_neighbours'": 0.19}, "undoped_gap_eV": 2.167, "gap_change_eV": 0.146, "conduction_edge": {"shift_eV": 0.098, "weight_kept_percent": 81, "on_the_dopant_percent": 0.6, "split_in_the_majority_spin_between": [{"shift_eV": -0.029, "weight_percent": 64}, {"shift_eV": 0.24, "weight_percent": 9}, {"shift_eV": 0.395, "weight_percent": 17}], "minority_spin_over_majority_eV": 0.074}, "valence_edge": {"shift_eV": -0.048, "weight_kept_percent": 79, "on_the_dopant_percent": 1.1, "minority_spin_over_majority_eV": 0.025}, "gap_between_the_cell's_filled_and_empty_bands_at_the_k_points_run_eV": 0.467, "impurity_bands_in_the_gap": [{"spin": "majority", "mean_eV": 1.05, "range_eV": [0.73, 1.12], "filled_percent": 100, "on_the_dopant_percent": 13, "on_its_neighbours_percent": 37, "can_hold_electrons": 1}, {"spin": "minority", "mean_eV": 2.14, "range_eV": [1.59, 2.3], "filled_percent": 0, "on_the_dopant_percent": 12, "on_its_neighbours_percent": 33, "can_hold_electrons": 1}], "energies_looked_at_eV": [-0.8, 4.3], "notes": ["The cell's own gap is narrower than that between these edges, since other states lie between them."]}, "agreement": "The methods agree on the number of free carriers. At the undoped lattice the gap widens in HSE06, r²SCAN and LAK."}, "run_times": ["PBEsol relaxation of a doped cell in VASP, 6 runs (64 atoms): 218 to 517 s each on 8 vCPUs (Intel Xeon).", "r²SCAN relaxation of a doped cell in VASP, 3 runs (64 atoms): 399 to 4,255 s each on 32 vCPUs (AMD EPYC, Intel Xeon).", "r²SCAN relaxation of a doped cell in VASP (32 atoms): 559 s on 16 vCPUs (Intel Xeon).", "r²SCAN stress of the doped cell in VASP (32 atoms): 1,354 s on 16 vCPUs (AMD EPYC).", "r²SCAN stress of the undoped cell in VASP (32 atoms): 209 s on 16 vCPUs (AMD EPYC).", "r²SCAN bands of the doped cell in VASP (32 atoms): 528 s on 32 vCPUs (Intel Xeon).", "r²SCAN bands of the undoped cell in VASP (32 atoms): 275 s on 16 vCPUs (Intel Xeon).", "TASK bands of the doped cell in VASP (32 atoms): 460 s on 32 vCPUs (AMD EPYC).", "TASK bands of the undoped cell in VASP (32 atoms): 276 s on 16 vCPUs (AMD EPYC).", "LAK bands of the doped cell in VASP (32 atoms): 488 s on 32 vCPUs (Intel Xeon).", "LAK bands of the undoped cell in VASP (32 atoms): 246 s on 16 vCPUs (AMD EPYC).", "HSE06 bands of the doped cell in VASP (32 atoms): 597 s on 32 vCPUs (Intel Xeon).", "HSE06 bands of the undoped cell in VASP (32 atoms): 432 s on 32 vCPUs (AMD EPYC)."]}